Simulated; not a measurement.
{"formula": "BaSn2S5", "space_group": "Pccn", "property": "orbital make-up of the electronic states", "method": {"name": "r²SCAN+rVV10, with Löwdin's projections of the states", "program": "our DFT code", "known_error": "In our tests on 61 crystals, our DFT code and VASP agreed within 0.05 eV on a centre and 1 point on a share nine times in ten, but another choice of orbitals often changes a share by 10 to 60% of itself, and typically moves a centre by 0.1 eV, or by 0.3 for an early metal's d and 0.7 for a metal's p."}, "notes": ["Our DFT code projects the states on free atoms' orbitals, made orthogonal by Löwdin's method, and our own script averages over energy, so counts and shares are approximate.", "A shell's centre is the mean energy of the middle 80% of its filled states, over all its element's atoms, and its marks are the means around their 10% and 90% points. Its count includes its share of the bonds, so a formally empty shell has one too.", "Energies are from the valence-band top, and states are counted down to −17 eV. A shell may have gaps between its marks, so its centre is a mean and needn't be a level. Weight in a distant band can pull a mark far out, and the centre too.", "The shares of the highest filled and the lowest empty state are means over any states that are degenerate with them. Those within 0.3 eV can differ, since a flatter band nearby can outweigh that state.", "The rest of the states lies in shells that aren't named, such as most elements' outer s, or in no orbital, as between the atoms. Most metals' empty p shells aren't projected on, so their neighbours' counts and shares take in part of that weight.", "The empty d shell of Ba is projected on for the shares, and not for the counts.", "The d shell of Ba is wide enough to take in part of the neighbours' states, so its weight in the filled states can be too high.", "These states are calculated without spin–orbit coupling, which would split Ba 5p and Sn 5p.", "The remaining notes are on the crystal's structure and ground state.", "The gap in r²SCAN+rVV10 is typically 20 to 30% too narrow, by our tests."], "structure": {"cell": {"a": 6.673, "b": 10.693, "c": 11.352}, "sites": [["Ba", "4c", 0.25, 0.25, 0.1979], ["Sn", "8e", 0.2463, 0.5597, 0.4716], ["S", "4d", 0.25, 0.75, 0.3438], ["S", "8e", 0.0499, 0.5287, 0.6505], ["S", "8e", 0.0708, 0.1357, 0.4364]], "relaxed_in": "r²SCAN+rVV10", "starting_structure": "a measured one from the Crystallography Open Database"}, "values": {"filled_shells": {"Ba 5p": {"electrons_per_atom": 6.0, "centre_eV": -11.76, "lower_mark_eV": -12.5, "upper_mark_eV": -11.2}, "Sn 5s": {"electrons_per_atom": 1.2, "centre_eV": -7.77, "lower_mark_eV": -13.4, "upper_mark_eV": -5.2}, "Sn 5p": {"electrons_per_atom": 2.0, "centre_eV": null, "lower_mark_eV": null, "upper_mark_eV": -1.8}, "S 3p": {"electrons_per_atom": 4.8, "centre_eV": -1.82, "lower_mark_eV": -4.7, "upper_mark_eV": -0.4}}, "shares_within_0.3_eV_of_the_valence_band_top_percent": {"S 3p": 94, "Ba 5d": 2, "Sn 5p": 1, "the rest": 2}, "shares_within_0.3_eV_of_the_conduction_band_bottom_percent": {"S 3p": 47, "Sn 5s": 33, "Sn 5p": 6, "Ba 5d": 5, "the rest": 9}, "shares_of_the_highest_filled_state_percent": {"S 3p": 95, "Ba 5d": 1, "Sn 5p": 1, "Sn 5s": 1, "the rest": 2}, "shares_of_the_lowest_empty_state_percent": {"S 3p": 40, "Sn 5s": 30, "Sn 5p": 3, "the rest": 26}}, "ground_state": {"method": "r²SCAN+rVV10", "program": "our DFT code", "energy_above_hull_meV_per_atom": 6, "magnetic_order": "none"}, "notes_on_the_results": {"notes": ["Part of Sn 5p lies far down, among the s bands, which pull its lower mark down to −12.5 eV, and can pull its centre too, which comes out at −5.59 eV, so neither is given as a value.", "The highest energy at which Ba 5p holds most of the states is −11.39 eV, with no empty range between that and the next filled states."]}, "run_times": {"this_property": ["Our DFT code, r²SCAN+rVV10 single point with density of states, 2 runs (32 atoms, 36 k-points, 270-point k-mesh for the density of states): 92 s to 1.8 min each on 16 vCPUs (AMD EPYC).", "Of these, the runs added for the analysis of the shells (methods run: r²SCAN+rVV10) used 25 vCPU-minutes.", "Of these, the runs added for the analysis of the band edges (methods run: r²SCAN+rVV10) used 28 vCPU-minutes.", "A calculation may also rest on runs that weren't added for it."]}}